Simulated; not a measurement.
{"formula": "Ca2MgPt3Al4", "space_group": "P-4m2", "property": "plasma frequency and Fermi velocity", "method": {"name": "r²SCAN", "program": "The DFT code and BoltzTraP2 26.3.1", "known_error": "In our tests on 28 metals, its plasma frequencies missed the measured ones by 13% in the median and were mostly too high, most of all in the magnets Fe and FeSn, at 1.7 and 2.6 times the measured."}, "notes": ["BoltzTraP2 interpolated the bands from 1734 irreducible k-points. The sums over the Fermi surface are at 300 K, without spin–orbit coupling. The plasma frequency is Drude's, unscreened. All electrons are taken to have one mean free path λ, which isn't calculated. Correlations that make electrons heavier are left out."], "values": {"plasma_frequency_eV": 5.02, "rms_fermi_velocity_1e5_m_per_s": 6.17, "resistivity_times_mean_free_path_1e-16_ohm_m2": 12.4, "lowest_plasma_frequency_eV": 3.26, "highest_plasma_frequency_eV": 5.7, "resistivity_times_mean_free_path_along_best_axis_1e-16_ohm_m2": 9.56, "resistivity_times_mean_free_path_along_worst_axis_1e-16_ohm_m2": 31.0}, "structure": {"cell": {"a": 4.16, "c": 11.144}, "sites": [["Ca", "2g", 0, 0.5, 0.2608], ["Mg", "1a", 0, 0, 0], ["Pt", "1b", 0.5, 0.5, 0], ["Pt", "2g", 0, 0.5, 0.6289], ["Al", "1c", 0.5, 0.5, 0.5], ["Al", "1d", 0, 0, 0.5], ["Al", "2g", 0, 0.5, 0.8528]], "relaxed_in": "r²SCAN", "starting_structure": "a calculated one from the Alexandria database"}, "ground_state": {"method": "r²SCAN", "program": "dft", "energy_above_hull_meV_per_atom": 82, "magnetic_order": "none"}, "notes_on_the_results": {"notes": ["The plasma frequency is 5.70 eV in the ab plane and 3.26 along c, with a root mean square of 5.02. On their own k-mesh, these sums have 0.49 states per eV and atom at the Fermi level.", "The resistivity times λ is 9.56 × 10⁻¹⁶ Ω m² in the ab plane and 31.0 along c, with a harmonic mean of 12.4."]}, "run_times": {"this_property": ["r²SCAN single point with band energies (10 atoms, 256 k-points, bands at 50 k-points): 36 s on 4 vCPUs (Intel Xeon).", "r²SCAN single point with band energies, 9 runs (10 atoms, 256 k-points): from 12 s (bands at 115 k-points) to 24 s (bands at 867 k-points) on 16 vCPUs, summing to 2.5 min.", "BoltzTraP2, band interpolation and Boltzmann transport, 5 runs (10 atoms, 9 bands): from 5 s (50 irreducible k-points) to 24 s (1,734 irreducible k-points) on 4 vCPUs (Intel Xeon), summing to 50 s.", "Together these used 46 vCPU-minutes."]}}